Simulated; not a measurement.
{"formula": "Cr3TeI7", "space_group": "P3m1", "property": "refractive index and optical absorption", "method": {"name": "r²SCAN+U+rVV10 by independent particles, moved to HSE06's gap, without excitons, local fields, phonons or spin–orbit coupling", "program": "dft", "known_error": "We have no test on magnets, and in our tests on 54 other crystals with direct gaps over 1.2 eV, it missed the refractive index measured below the gap by 3% on average."}, "notes": ["Spin–orbit coupling, which is left out, narrows the band gap by an estimated 0.27 eV, and may move the onsets by as much.", "The onsets share the error of HSE06's gap. In our tests on 44 magnetic insulators of 3d metals, HSE06 missed the measured gap, mostly an edge of absorption, by 0.7 eV on average, and was usually too wide.", "Coordinates of k are in the reciprocal axes of the conventional cell.", "The remaining notes are on the crystal's structure and ground state.", "In our tests on five chlorides and bromides, the gap in r²SCAN with a U was up to 1.5 eV too narrow.", "With spin–orbit coupling a gap in r²SCAN+U+rVV10 is usually too narrow, so it needn't be nearer the real one than the gap without.", "r²SCAN+U+rVV10 can choose the wrong magnetic order, or give one to a crystal that really has none."], "values": {"refractive_index_at_long_wavelengths": 2.69, "electronic_permittivity": 7.25, "refractive_index_at_589_nm": 3.31, "refractive_index_at_589_nm_by_polarisation": {"across c": 3.29, "along c": 3.36}, "birefringence_at_long_wavelengths": 0.142, "birefringence_at_589_nm": 0.066, "abbe_number": null, "onset_of_direct_absorption_at_1_per_μm_eV": 1.7, "onset_above_band_gap_eV": 0.42, "onset_of_direct_absorption_at_10_per_μm_eV": 1.84, "direct_absorption_at_589_nm_per_μm": 16, "efficiency_of_an_ideal_solar_cell_0.5_μm_thick_by_direct_absorption_percent": 20.9}, "structure": {"cell": {"a": 7.957, "c": 6.552}, "sites": [["Cr", "3d", 0.165, 0.835, 0], ["Te", "1a", 0, 0, 0.2286], ["I", "1b", "1/3", "2/3", 0.7512], ["I", "3d", 0.4967, 0.5033, 0.2355], ["I", "3d", 0.8376, 0.1624, 0.7608]], "relaxed_in": "r²SCAN+U+rVV10 (U = 1 eV on Cr)", "starting_structure": "a calculated one, made by putting other elements into a structure from the Materials Project or the Crystallography Open Database and relaxing it with the learned potential PET-OMat"}, "ground_state": {"method": "r²SCAN+U+rVV10", "program": "dft", "energy_above_hull_meV_per_atom": 14, "magnetic_order": "ferromagnetic"}, "notes_on_the_results": {"notes": ["Every transition is moved up by 0.61 eV, which makes the least direct gap 1.60 eV, as in HSE06. The band gap in HSE06 is 1.28 eV, and without phonons nothing is absorbed between the two.", "The transition across r²SCAN+U+rVV10's least direct gap, at a point near k = (0.31, 0.14, 0.08), is weak: its Kane energy 2|p|²/m is 0.03 eV, as a mean over polarisations (0.03 across c and 0.02 along c). The first transition at that point whose mean Kane energy is 1 eV or more lies 1.37 eV higher.", "The polarisations' onsets lie close together: their spread, from where one reaches 1 per μm to where all do, is 0.03 eV.", "Up to 9 eV, the mean ε₂, smoothed by 0.1 eV, has peaks of 7.1 at 2.4 eV, 4.7 at 3.5 eV and 6.7 at 4.4 eV.", "Light of 589 nm lies above the direct gap, so the index there is the real part of a complex one, which we haven't tested and which can change fast with the wavelength. The mean index doesn't rise from 656 nm to 486, where it is 3.42 and 2.61, so it has no Abbe number.", "Sunlight (AM1.5G) offers 36.3 mA/cm² above the band gap of 1.28 eV, of which a film 500 nm thick on a mirror, with no reflection at its front, absorbs 23.3 by direct transitions. With only the radiative loss of a perfect absorber with that gap, a film's efficiency would be 20.9%. With so indirect a gap a real film also absorbs with a phonon's help, as silicon does, and could be far more efficient.", "In a magnet one shift for all transitions is crude, and those within an ion's own shell, which colour many such crystals, are missing. Local fields would lower the index and the absorption most for light polarised perpendicular to its layers. In our tests on four layered semiconductors, that index less the one within the layers was 0.2 to 0.6 too high, so a large birefringence may be half the real one, and a small one many times too small or of the wrong sign. If p, d or f levels of Te and I form a band edge, spin–orbit coupling mixes them, which can brighten a weak or forbidden transition, though not one that parity forbids."]}, "run_times": {"this_property": ["HSE06 single point with band energies (11 atoms, 36 k-points, bands at 4 k-points, spin-polarised): 63 s on 16 vCPUs (AMD EPYC).", "r²SCAN+U+rVV10 single point with independent-particle optics (11 atoms, 144 k-points, 171 bands, k·p interpolation between the k-points, spin-polarised): 1.9 min on 16 vCPUs (Intel Xeon).", "r²SCAN+U+rVV10 single point with independent-particle optics (11 atoms, 144 k-points, 1 k-point for the optics, 34 empty bands, spin-polarised): 1.7 min on 16 vCPUs (Intel Xeon).", "Together these used 74 vCPU-minutes."]}}